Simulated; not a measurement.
{"film": "amorphous In–Zn oxide (In:Zn = 1:2)", "defect": "one added H", "method": "Plane-wave PAW DFT in VASP 6.6.1, with the potentials In_d, Ga_d_GW, Zn, O and H, at 450 eV, in a periodic amorphous cell of about 72 metal atoms, made self-consistent at the one k-point (¼, ¼, ¼). Each run begins with a rough one in PBEsol, which in a charged cell gives a BRMIX warning, as it starts from neutral atoms. Every run is a single point at a structure that r²SCAN relaxed in our DFT code, in a cell that a learned potential had quenched. A defect's structure is a minimum from a search about one site. It needn't be the lowest there, nor its charge the stable one. The cell has one defect for about 100 O, and a uniform background cancels any charge. Its O are matched to the perfect film's by the least movement, which also names any vacant site, and a distance from the defect is from the nearest of that site and its H. r²SCAN and LAK are meta-GGAs, and HSE06 is a screened hybrid. A shift is a core electron's binding energy, as XPS sees it, less its element's mean in the perfect cell. An initial-state shift has no hole, and is that of the depth of r²SCAN's 1s level, for the metals too. A shift with the hole comes from the cost in total energy of taking an electron from one atom's O 1s, In 3d, Ga 2p or Zn 2p shell and out of the cell, while the valence electrons relax, without spin, and the atoms and the other core electrons are held. That cost less the 1s level's depth is set against its mean over eight O, or two atoms of that metal, drawn at random from the perfect cell, and the difference is added to the initial-state shift. A defect's cell is aligned with the perfect one on the levels of the half of the atoms that lie furthest from the defect. The atoms described are any hydroxyl's O, the nearest metal to any H on metal and, where electrons are trapped, the nearby metal or pair of metals whose spheres gain most s electrons in r²SCAN. Beside an H, those must also match the metals that hold the electrons in our DFT code. If that leaves no O or no metal, the most changed one is added, which is that within 4 Å whose 1s level the defect moves most, up or down. In, Ga and Zn count as bonded to O within 2.65, 2.35 and 2.5 Å, and to H within 2.45, 2.2 and 2.25, and H to O within 1.3.", "film's_making": "The film is modelled by 7 cubic, periodic and stoichiometric cells of 156 atoms, with no surface and no hydrogen of their own. A learned potential cooled each from a melt, at 10 K/ps from 1,900 to 700 K, at no pressure. 1 more of this film's cells was dropped for beginning to crystallise. r²SCAN relaxed the cells to zero pressure, though a cube keeps a shear stress of about 1 GPa, and aged them: it put a vacancy (neutral, and +2) or a proton at each O, or a hydride beside each metal atom, relaxed, undid that and relaxed again, and kept any form that was over 0.04 eV lower with no O–O or metal–metal bond. A wider search can still find lower ones. A sputtered or ALD film isn't made so, and its structure may differ.", "known_errors": "An initial-state shift can have the wrong sign beside a defect: in our first 450 or so defects, r²SCAN's hole added 0.4 to 1.0 eV at a hydroxyl, and took 0.3 to 1.0 eV from a metal with trapped electrons, 0.2 ± 0.1 from a hydride's metal and 0.1 ± 0.2 from an O beside a vacancy. Beside a charged defect that was alone, with no free carriers, the shifts would be roughly 0.2 eV higher for each positive charge and lower for each negative one, which can be 100% of them, and that isn't added. The few drawn atoms leave the zero of the shifts with a hole unsure by about 0.04 eV, or 8% of a shift of 0.5 eV. In five defects' cells, a cutoff of 600 eV or four k-points moved r²SCAN's shifts by at most 0.01 eV, or 2% of their mean size. Between gases, such shifts were within about 5% of those of PySCF with all electrons, though each metal had only two or three gases. No larger cell was tried, and no second code has repeated a film.", "lab_check": "Against hydroxyls' measured O 1s shifts in eight crystalline hydroxides and oxyhydroxides, r²SCAN's were 14% (0.16 eV) off on average, mostly too small, which passes our bar of 25%. LAK's and HSE06's were 12% off. In amorphous InGaZnO₄, ZnGa₂O₄ and ZnAl₂O₄, seven separations of O 1s from a metal's line, less the same in that metal's own oxide, were 92% (0.23 eV) off in r²SCAN, which misses that bar, though the sources themselves scatter by 0.1 to 0.3 eV. The shifts of metal–metal bonds in GaSe and InSe had the right sign and were 33% too small, but are too few for a test. No shift at a vacancy or a hydride was checked.", "series": "XPS shifts: added H atoms in amorphous In–Zn oxide (In:Zn = 1:2)", "cell": {"name": "cell 1, site 98", "atoms_with_no_defect": "In24 Zn48 O84", "side_Å": 12.46, "film's_density_g/cm³": 6.17}, "charge": "+1", "hydrogen_is": "a hydroxyl", "atoms_within_4_Å_of_the_defect_or_described_below,_by_their_numbers_in_this_cell,_xyz_in_Å": "H 156: 0.00 0.00 0.00; O 74: 0.95 0.21 -0.01; O 87: -2.15 -0.46 0.22; O 151: -0.84 -0.31 -2.21; Zn 26: 1.28 0.85 1.90; Zn 52: -2.07 0.89 -1.23; Zn 64: 0.88 2.40 -0.45; In 0: -1.27 -2.10 -1.11; Zn 36: 1.31 0.18 -2.42; Zn 33: -1.99 0.64 1.82; O 72: -0.28 0.05 2.76; In 6: 2.23 -1.68 -0.12; O 116: -1.05 2.56 -0.86; O 120: 1.55 -2.01 1.83; O 98: 0.68 -2.64 -1.65; In 20: -0.49 -2.01 2.48; O 83: 1.29 2.82 1.32; O 76: 1.32 2.13 -2.32; O 118: -1.34 -3.04 0.90; O 117: 2.97 -0.72 -1.83; O 99: -1.50 2.50 2.25; Zn 46: -3.17 -2.15 1.01; Zn 34: -0.52 2.73 -2.84", "about_this_form": ["A wider search in r²SCAN has since found a lower form at this site and charge."], "atoms": [{"line": "O 1s of atom 74", "is": "a hydroxyl's O", "neighbours_(and_how_many_O_each_metal_has)": "Zn at 2.05 Å (4 O), Zn at 2.23 Å (4 O), In at 2.29 Å (6 O), Zn at 2.44 Å (5 O); H at 0.972 Å", "from_the_defect_Å": 0.97, "in_the_perfect_film": "Zn at 1.96 Å (4 O), Zn at 1.99 Å (4 O), In at 2.17 Å (6 O), Zn at 2.21 Å (5 O)", "moved_from_there_Å": 0.18, "initial-state_shift_in_r²SCAN_eV": 1.3, "of_which_the_change_from_the_perfect_film_eV": 1.63, "shift_with_the_hole_eV": {"r²SCAN": 2.11, "LAK": 2.28, "HSE06": 2.16}}, {"line": "Zn 2p of atom 64", "is": "the most changed metal within 4 Å", "neighbours": "O at 1.86, 1.94, 1.98 and 2.23 Å; nearest metal Zn at 2.79 Å", "from_the_defect_Å": 2.59, "in_the_perfect_film": "O at 1.90, 1.99, 2.02 and 2.06 Å; nearest metal Zn at 2.86 Å", "moved_from_there_Å": 0.26, "initial-state_shift_in_r²SCAN_eV": 0.61, "of_which_the_change_from_the_perfect_film_eV": 0.72, "shift_with_the_hole_eV": {"r²SCAN": 0.55, "LAK": 0.53, "HSE06": 0.55}}], "other_atoms_within_4_Å": {"columns": "the atom (and its neighbours), its distance from the defect in Å, its initial-state shift in r²SCAN, and the change in that from the perfect film, in eV", "rows": ["O 87 (InZn3) 2.21 0.28 0.12", "O 151 (In2Zn2) 2.38 0.24 0.11", "Zn 26 (4 O) 2.45 0.43 0.23", "Zn 52 (4 O) 2.57 0.19 0.16", "In 0 (5 O) 2.70 0.24 0.10", "Zn 36 (5 O) 2.75 0.14 0.27", "Zn 33 (4 O) 2.77 0.15 0.01", "O 72 (InZn3) 2.77 0.66 0.12", "In 6 (6 O) 2.79 0.31 0.15", "O 116 (Zn4) 2.90 0.24 0.12", "O 120 (In3, was In3Zn) 3.13 -0.18 -0.29", "O 98 (In4) 3.19 0.42 -0.01", "In 20 (5 O) 3.23 0.20 -0.06", "O 83 (InZn3, was InZn2) 3.37 0.07 0.47", "O 76 (InZn3) 3.41 0.51 0.42", "O 118 (In3Zn) 3.44 0.12 -0.06", "O 117 (InZn3) 3.56 0.12 0.27", "O 99 (InZn3) 3.68 -0.28 0.00", "Zn 46 (4 O) 3.96 0.10 0.06", "Zn 34 (4 O) 3.97 0.10 0.15"]}, "initial-state_shifts_in_r²SCAN_of_the_cell's_83_O_other_than_a_hydroxyl's": {"mean_change_from_the_perfect_film_of_the_11_within_4_Å_eV": 0.12, "greatest_eV": {"here": 0.69, "at_the_same_sites_in_the_perfect_film": 0.64}, "number_over_+0.8_eV": {"here": 0, "at_the_same_sites_in_the_perfect_film": 0}}, "rough_addition_to_the_shifts_beside_the_defect_if_it_were_alone,_with_no_background_or_free_carriers,_as_a_point_charge_in_the_film's_calculated_static_permittivity_eV": 0.19, "mean_seconds_for_one_hole_on_16_vCPUs,_with_the_last_two_starting_from_r²SCAN's_orbitals": {"the start in PBEsol": 192, "r²SCAN": 333, "LAK": 364, "HSE06": 2116}, "run_times": ["r²SCAN ground state, with core levels and field gradients, in VASP, 2 runs (156 to 157 atoms): 490 to 585 s each on 16 vCPUs (AMD EPYC).", "single points with a core hole in r²SCAN, then LAK, then HSE06, in VASP, 2 runs (157 atoms): 2,753 to 3,263 s each on 16 vCPUs (AMD EPYC).", "LAK ground state, with core levels and field gradients, in VASP (157 atoms): 807 s on 16 vCPUs (AMD EPYC).", "HSE06 ground state, with core levels and field gradients, in VASP (157 atoms): 2,569 s on 16 vCPUs (AMD EPYC)."]}